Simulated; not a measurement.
{"formula": "Ba2MgRe2N6", "space_group": "R-3m", "property": "refractive index and optical absorption", "method": {"name": "r²SCAN by independent particles, moved to HSE06's gap, without excitons, local fields, phonons or spin–orbit coupling", "program": "dft", "known_error": "In our tests on 54 crystals with direct gaps over 1.2 eV, it missed the refractive index measured below the gap by 3% on average, while Abbe numbers were about a quarter too high, and absorption near the edge was often only half the measured."}, "notes": ["If p, d or f levels of Re form a band edge, spin–orbit coupling mixes them, which can brighten a weak or forbidden transition, though not one that parity forbids, and can shrink the spread between polarisations.", "The onsets share the error of HSE06's gap. In our tests on 150 semiconductors to which it gave 1 to 4 eV, HSE06 missed the measured gap by 0.3 eV on average, and was up to about 1 eV too narrow in ionic ones.", "Coordinates of k are in the reciprocal axes of the conventional cell.", "The remaining notes are on the crystal's structure and ground state.", "The gap in r²SCAN is typically 20 to 30% too narrow, by our tests."], "caution": "Some of these results are doubtful; see the notes after them.", "values": {"refractive_index_at_long_wavelengths": 2.36, "electronic_permittivity": 5.55, "refractive_index_at_589_nm": 2.48, "refractive_index_at_589_nm_by_polarisation": {"across c": 2.58, "along c": 2.27}, "birefringence_at_long_wavelengths": 0.294, "birefringence_at_589_nm": 0.312, "abbe_number": null, "onset_of_direct_absorption_at_1_per_μm_eV": 3.25, "onset_above_band_gap_eV": 0.71, "onset_of_direct_absorption_at_10_per_μm_eV": 3.47, "direct_absorption_at_589_nm_per_μm": 0, "efficiency_of_an_ideal_solar_cell_0.5_μm_thick_by_direct_absorption_percent": 3.0}, "structure": {"cell": {"a": 6.04, "c": 18.353}, "sites": [["Ba", "6c", 0, 0, 0.2393], ["Mg", "3a", 0, 0, 0], ["Re", "6c", 0, 0, 0.4284], ["N", "18h", 0.1641, 0.8359, 0.5954]], "relaxed_in": "r²SCAN", "starting_structure": "a calculated one from the Alexandria database"}, "ground_state": {"method": "r²SCAN", "program": "dft", "energy_above_hull_meV_per_atom": 33, "magnetic_order": "none"}, "notes_on_the_results": {"notes": ["Every transition is moved up by 0.83 eV, which makes the least direct gap 2.89 eV, as in HSE06. The band gap in HSE06 is 2.55 eV, and without phonons nothing is absorbed between the two.", "The transition across r²SCAN's least direct gap, at the zone-boundary point k = (0.5, 0, 0.5), is weak: its Kane energy 2|p|²/m is 0.06 eV, as a mean over polarisations (0.10 across c and 0.00 along c). The first transition at that point whose mean Kane energy is 1 eV or more lies 1.43 eV higher.", "Direct absorption that is under 1 per μm, but can still matter in a thick piece, begins at the least direct gap of 2.89 eV.", "Some polarisation reaches 1 per μm at 3.20 eV, and at 3.34 eV all of them do, a spread of 0.14 eV. By axis, it is first reached at 3.34 eV across c and 3.20 eV along c.", "Up to 10 eV, the mean ε₂, smoothed by 0.1 eV, has peaks of 4.0 at 3.9 eV, 5.0 at 4.6 eV, 7.6 at 6.2 eV and 8.5 at 7.1 eV.", "The mean index rises by 0.1132 from 656 to 486 nm, for an Abbe number of 13.1, which doesn't count, since with phonons the crystal would absorb some of that light across its indirect gap.", "Sunlight (AM1.5G) offers 5.7 mA/cm² above the band gap of 2.55 eV, of which a film 500 nm thick on a mirror, with no reflection at its front, absorbs 1.5 by direct transitions. With only the radiative loss of a perfect absorber with that gap, a film's efficiency would be 3.0%. With so indirect a gap a real film also absorbs with a phonon's help, as silicon does, and could be far more efficient."]}, "run_times": {"this_property": ["HSE06 single point (11 atoms, 4×4×4 k-mesh): 6 s on 16 vCPUs (AMD EPYC).", "r²SCAN single point with independent-particle optics (11 atoms, 108 k-points, 104 bands, k·p interpolation between the k-points): 44 s on 4 vCPUs (Intel Xeon).", "r²SCAN single point with independent-particle optics (11 atoms, 108 k-points, 1 k-point for the optics, 38 empty bands): 16 s on 4 vCPUs (Intel Xeon).", "Together these used 5.6 vCPU-minutes."]}}